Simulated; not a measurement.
{"material": "amorphous Sb₂₃Te₃₉Se₃₈", "nominal_atomic_percent": {"Sb": 23.0, "Se": 38.0, "Te": 39.0}, "how_its_cells_were_made": "A learned potential (a NEP) cooled 6 melts of about 100 atoms (starting temperature 1200 K) at 0.7 to 2.1 K/ps, under 0.3 GPa, and another, PET-MAD, annealed them. VASP, in r²SCAN+rVV10 without spin, then relaxed each glass's atoms and volume at 0 K. The melts were cooled under a load, which was chosen to bring six trial glasses near their measured densities. So fast a quench leaves more disorder than a real glass has, and the composition may really crystallise or unmix.", "cells": 6, "density": {"method": "The volume that VASP's r²SCAN+rVV10 gave after the learned potential's quench.", "known_error": "It was about 4% under the measured density in 32 chalcogenide glasses and films.", "g_per_cm3": 5.42}, "thermal_conductivity": {"method": "Calculated by the harmonic theory of Allen and Feldman, in r²SCAN+rVV10 without spin, by our plane-wave PAW DFT code. That relaxed each cell's atoms again at its volume, to 0.003 eV/Å, and found its force constants by perturbation theory, at 300 eV and Γ. They were interpolated to 4×4×4 wavevectors, with the long-ranged forces of the Born charges. Those forces are left out in cells 3, 4 and 6, where the filled and empty levels at that k-point, which may be a defect's, lie within 0.5 eV, and the levels there are smeared by 0.05 eV. A mode's diffusivity sums its couplings to the others by the heat flux, and we gave that sum's delta function a Gaussian's standard deviation of 0.28 to 0.3 meV, which is four spacings of the lower half of the modes. The modes have Bose–Einstein statistics, and the structure is frozen at every temperature. Anharmonicity, the long free paths of sound waves, any electrons' heat and a film's interfaces are left out.", "known_error": "It usually reads low, and it failed its check on changes. For about 35 chalcogenide glasses and films at room temperature, it gave a median of about 0.75 of the measured value, and 0.6 to 1.15 for eight in ten. Most bulk selenides read about 0.7, as did Ge₂Sb₂Te₅, the best-measured film, while one laboratory's films and two Te-rich glasses mostly read high. It followed the changes among bulk Ge–Ga–Se glasses, but among like tellurides it did worse than assuming none. Other temperatures are unchecked, and many such glasses soften or crystallise below 600 K.", "numerical_tests": "In tests on about ten chalcogenide cells, another k-point moved the value at 300 K by up to 4%, and the recommended 500 eV by about 1% at most. Leaving out the Born charges' forces lowered it by 2 to 6%. VASP's force constants, with our own sum, gave 7% more in one cell. Twice the atoms moved GeSe₂'s by −1 ± 3%.", "cautions": ["Some of these results are doubtful; see the notes after them."], "at_300_k_w_per_m_k": 0.15, "its_standard_error_over_the_cells": 0.004, "by_cell_at_300_k_w_per_m_k": {"1": 0.143, "2": 0.15, "3": 0.153, "4": 0.152, "5": 0.168, "6": 0.136}, "thermal_diffusivity_at_300_k_mm2_per_s": 0.123, "by_temperature_w_per_m_k": {"100 K": 0.14, "150 K": 0.146, "200 K": 0.149, "250 K": 0.15, "300 K": 0.15, "400 K": 0.151, "500 K": 0.151, "600 K": 0.152}, "notes_on_the_results": {"cautions": ["In cells 4 and 5, some interpolated modes away from Γ are imaginary, and are left out.", "In cell 4, halving or doubling the Gaussian changes the value at 300 K by 28%.", "In cell 4, halving or doubling the Gaussian changes the value at 100 K by 30%."]}}, "minimum_thermal_conductivity": {"method": "Cahill and Pohl's formula, for comparison, with the speeds of sound from Voigt's averages of VASP's r²SCAN+rVV10 elastic constants. For those a learned potential proposed how the ions follow a strain.", "known_error": "It reads high. For about 35 chalcogenides, the value at 300 K was a median 1.3 times the measured one, and 1.1 to 2.1 for eight in ten. Such cells' Young's moduli average about 14% under the measured ones, so the speeds are probably a little low.", "longitudinal_and_transverse_speeds_km_per_s": [2.16, 1.12], "at_300_k_w_per_m_k": 0.24, "at_high_temperature_w_per_m_k": 0.24}, "thermodynamics": {"method": "Our harmonic sums over the same r²SCAN+rVV10 modes of our DFT code, at constant volume.", "known_error": "They weren't checked against measurements. They leave out anharmonicity, expansion, the glass transition and the configurational entropy.", "heat_capacity_j_per_g_k": {"100 K": 0.187, "150 K": 0.209, "200 K": 0.218, "250 K": 0.223, "300 K": 0.225, "400 K": 0.228, "500 K": 0.229, "600 K": 0.23}, "vibrational_entropy_at_300_k_j_per_k_and_mole_of_atoms": 48.2, "zero_point_energy_mev_per_atom": 19.2}, "vibrations": {"method": "Our sums over the same harmonic r²SCAN+rVV10 modes and Allen–Feldman diffusivities of our DFT code, with the cells pooled. A participation ratio is 1 where all atoms share a mode's energy equally.", "known_error": "They weren't checked against measurements. In four cells of various glasses, VASP's wavenumbers agreed within about 5 cm⁻¹ (root mean square). So small a cell describes the lowest band poorly, and overstates a localised mode's participation ratio.", "columns": ["per cent of the modes", "their mean diffusivity in mm²/s", "per cent of the conductivity at 300 K", "their mean participation ratio at Γ", "per cent of the infrared intensity at Γ, by the Born charges of cells 1, 2 and 5"], "by_wavenumber_per_cm": {"0 to 20": [3.8, 0.453, 14.5, 0.42, 1.3], "20 to 40": [12.0, 0.262, 26.2, 0.49, 4.8], "40 to 60": [14.8, 0.182, 22.3, 0.47, 7.0], "60 to 80": [14.2, 0.128, 15.1, 0.44, 10.4], "80 to 100": [11.7, 0.094, 9.1, 0.36, 14.0], "100 to 120": [7.3, 0.061, 3.7, 0.21, 10.4], "120 to 140": [4.8, 0.037, 1.4, 0.12, 8.9], "140 to 160": [7.1, 0.038, 2.2, 0.15, 13.0], "160 to 180": [7.9, 0.037, 2.3, 0.16, 10.6], "180 to 200": [7.1, 0.032, 1.8, 0.14, 11.7], "200 to 220": [7.1, 0.024, 1.3, 0.13, 7.1], "220 to 240": [1.8, 0.009, 0.1, 0.05, 0.8], "240 to 260": [0.1, 0.0, 0.0, 0.02, 0.0], "260 to 280": [0.1, 0.0, 0.0, 0.02, 0.0]}}, "dielectric_response": {"method": "Perturbation theory in r²SCAN+rVV10 by our DFT code, on one shifted k-point, with the ions' part from the harmonic modes at Γ. One soft mode can dominate that part in a cell, so these are medians over cells 1, 2 and 5.", "known_error": "These weren't checked against measurements, and defect levels in a quenched cell's gap can inflate them. In 99 chalcogenide cells the electronic constant was a median 6% above that of a method in VASP, and the static one 9%. In cells 1, 2 and 5, the program warned that the k-points may be too few for this response.", "electronic_dielectric_constant": 14.9, "static_dielectric_constant": 42.3, "mean_born_charges_e": {"Sb": 3.57, "Se": -2.18, "Te": 0.02}}, "notes_on_the_results": {"remarks": ["1 of the 6 melts showed Bragg peaks at first, and ended amorphous only when cooled again, faster."]}, "run_times": ["r²SCAN+rVV10 relaxation, perturbation theory with a field and Allen–Feldman sums in our DFT code, 3 runs (97 to 103 atoms): 1,128 to 3,967 s each on 16 vCPUs (AMD EPYC).", "r²SCAN+rVV10 relaxation, perturbation theory and Allen–Feldman sums in our DFT code, 3 runs (97 to 103 atoms): 1,090 to 3,538 s each on 16 vCPUs (AMD EPYC)."]}